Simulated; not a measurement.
{"formula": "In2BP3O12", "space_group": "P6_3/m", "property": "lattice thermal conductivity", "of": {"temperature_K": 600}, "method": {"name": "the phonons' Boltzmann equation with three-phonon, four-phonon and isotope scattering, and wave-like tunnelling between branches, on forces from r²SCAN", "program": "The DFT code, phono3py 4.13 and FourPhonon 1.3, with our own scripts for the force constants", "known_error": "Our test against measurement left out runs that failed such a check."}, "notes": ["An element's sites are numbered in the order in which the structure lists them.", "Wavevectors q are in the reciprocal axes of the conventional cell.", "The remaining notes are on the crystal's structure and ground state.", "The gap in r²SCAN is typically 20 to 30% too narrow, by our tests."], "caution": "Some of these results are doubtful; see the notes after them.", "values": {"conductivity_W_per_m_K": null}, "structure": {"cell": {"a": 8.205, "c": 7.8}, "sites": [["In", "4f", "1/3", "2/3", 0.0447], ["B", "2a", 0, 0, 0.25], ["P", "6h", 0.3501, 0.0417, 0.25], ["O", "6h", 0.0612, 0.1878, 0.25], ["O", "6h", 0.1244, 0.5131, 0.25], ["O", "12i", 0.1542, 0.735, 0.5866]], "relaxed_in": "r²SCAN", "starting_structure": "a measured one from the Crystallography Open Database"}, "ground_state": {"method": "r²SCAN", "program": "dft", "energy_above_hull_meV_per_atom": 11, "magnetic_order": "none"}, "notes_on_the_results": {"notes": ["The conductivity isn't settled, since the mesh of phonons is too coarse for it.", "The solution itself came to 2.00 W/(m K), as a mean over directions. That and the figures below may be far off, and count as no values. The force constants were fitted to the forces in 40 randomly displaced supercells, with Born charges found by perturbation theory with r²SCAN.", "By direction, the solution came to 2.04 W/(m K) in the plane of a and b, and 1.91 along c. These values by direction aren't settled, since the mesh of phonons is too coarse for them.", "The heat capacity is 2.76 MJ/(m³ K). In displacements as large as classical thermal motion's, the cubic forces are 18% of the harmonic ones. The strongest bonds set that figure, which says little of a loosely held atom. Over all the modes, most of which carry little heat, the phonons' widths are on average 7.8% of their frequencies, and would be 3.4% without four-phonon scattering. Four-phonon collisions make 39% of the scattering of those that carry the heat.", "Half of the heat is carried by phonons below 50 cm⁻¹, and nine tenths below 127, in a spectrum that reaches 1442 and whose widest gap runs from 675 to 883. Half is carried by free paths of over 36 nm, in modes that hold 0.26% of the heat capacity. Half is carried by phonons that are faster than 3.0 km/s, and half by those that live longer than 6.8 ps. These medians follow whichever modes still carry the heat, so more scattering can raise them.", "By frequency, in steps of 50 cm⁻¹ from zero, the shares of the heat are 50, 38, 3, 2, 1, 0, 0, 0 and 0%, with 5% above 450. By branch, counted from the lowest at each wavevector, the first 6 carry 24, 29, 26, 3, 0 and 1%, and the other 102 together 17%.", "These are the 8 modes with the largest shares of the heat on this mesh of 125 wavevectors, each with its number of equivalent wavevectors, its frequency, speed and lifetime, and their joint share: branch 2 at q = (1/5, 0, 0), ×6, 37 cm⁻¹, 3.8 km/s, 17 ps, 14.1%; branch 3 at q = (1/5, 0, 0), ×6, 53 cm⁻¹, 5.4 km/s, 7.5 ps, 12.5%; branch 1 at q = (1/5, 0, 1/5), ×12, 41 cm⁻¹, 3.0 km/s, 14 ps, 12.2%; branch 3 at q = (0, 0, 1/5), ×2, 49 cm⁻¹, 5.5 km/s, 15 ps, 8.7%; branch 2 at q = (1/5, 0, 1/5), ×12, 42 cm⁻¹, 3.2 km/s, 4.9 ps, 5.1%; branch 3 at q = (1/5, 0, 1/5), ×12, 65 cm⁻¹, 4.2 km/s, 2.7 ps, 4.6%; branch 1 at q = (1/5, 0, 0), ×6, 24 cm⁻¹, 2.4 km/s, 12 ps, 4.1%; branch 2 at q = (1/5, 1/5, 0), ×6, 55 cm⁻¹, 2.3 km/s, 10 ps, 2.4%. The modes nearest Γ also stand for the longer waves that the mesh misses, so their shares, and those of the lowest frequencies, depend on the mesh. The four-phonon rates are sampled at random, so the lifetime and share of a mode that is scattered mostly that way can be far off.", "It would be 59% higher without four-phonon scattering, 1% higher with one isotope of each element, and the same by relaxation times, which treat every collision as resisting the flow. Tunnelling between modes gives 30% of it, or 0.61 W/(m K), which is left out of the shares of the heat above. Our own correction for the longest sound waves, which phono3py's mesh samples poorly, gives 18% of the conductivity. In grains of 100 nm, whose walls scatter every phonon, it is 1.62 W/(m K), or 81% as much. Of the heat in those grains, tunnelling aside, half is carried below 53 cm⁻¹ and nine tenths below 194, and the lowest three branches carry 72%. Tunnelling isn't calculated again for the mean values without four-phonon scattering, with one isotope of each element and in grains, but is held at 0.61 W/(m K).", "By the fitted force constants, the lowest optical mode at Γ is 65 cm⁻¹, with 60% of its kinetic energy on O (47% on O3) and 35% on In; and the lowest mode of the waves that double the cell, at M, is 46 cm⁻¹, moving the atoms mostly along c, with 47% of its kinetic energy on In, 38% on O (21% on O3 and 10% on O1) and 15% on P.", "At 600 K its phonons are strongly damped. Heat then also shifts their frequencies, which is left out, and can change the value by a third or more. The widths and the four-phonon share may be too high, and the conductivity too low, since the crystal has stiff bonds, with phonons up to 1442 cm⁻¹, and where such bonds swing, as in a molecular ion, this method can overstate four-phonon scattering.", "A separate calculation of its harmonic spectrum, by frozen waves, found no imaginary mode at its own wavevectors."]}, "run_times": {"this_property": ["Drawing of randomly displaced supercells: 3 s on 4 vCPUs (Intel Xeon).", "r²SCAN single point, 44 runs: from 9 s (108 atoms, 2 k-points) to 52 s (180 atoms, 2×2×2 k-mesh) on 16 vCPUs, summing to 15 min.", "r²SCAN DFPT permittivity and Born charges with their ground state (36 atoms, 3×3×3 k-mesh, further k-points of its own for the field's response): 26 s on 16 vCPUs (AMD EPYC).", "phono3py and FourPhonon, phonon Boltzmann transport with three-phonon scattering and randomly sampled four-phonon processes, after a fit of force constants to given forces (36 atoms, 125 three-phonon q-points): 3.1 min on 16 vCPUs (Intel Xeon).", "Together these used 5.1 vCPU-hours."]}}